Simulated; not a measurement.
{"formula": "ZrCoGa", "space_group": "P-62m", "property": "relaxed structure and formation energy", "method": {"name": "r²SCAN", "program": "dft", "known_error": "On magnetic metals in our tests, it missed measured formation enthalpies by 0.08 eV per atom and volumes by 2% on average. Its competing phases and elements may have used any of our builds. Put on one zero, their energies agreed within 0.13 meV per atom in nine of ten, but about one magnetic run in fifty ended in another state."}, "notes": ["A learned potential took the relaxation's first steps, and DFT finished it. No distortion of lower symmetry was looked for, except any that an order of spins or orbitals brings, so the crystal may be unstable against one.", "The hull is built from a list of measured and predicted phases of these elements, in the same method. Most of those were relaxed by a learned potential and then loosely by DFT, which in a few left the potential's cell as it was.", "In our tests the cohesive energies of 22 transition metals missed by 0.4 eV per atom on average, and a compound carries its elements' errors in proportion.", "The states at the Fermi level are averaged over about 0.1 eV.", "A label such as Ga1 counts that element's sites, in the structure's order.", "A crystal with this formula and space group has been made, but this one began from another, predicted structure, and needn't have the same arrangement of atoms.", "The formation energy is relative to ω-Zr (lower in r²SCAN than its usual form), ferromagnetic fcc Co (lower in r²SCAN than its usual form) and α-Ga.", "r²SCAN puts the magnetic metals Cr, Fe and Co too low in energy beside many of their compounds, so one that has been made can seem unstable, most of all where that element is among its competing phases. In our tests, the formation energies of CoSb, Co₂P, Zr₂Co, HfCo₂, FeGe, FeSi and Cr₃Si lay about 0.1 to 0.2 eV per atom above measured ones, but those of Pt's alloys with Cr or Fe (CrPt₃, FePt, FePt₃ and Fe₃Pt) lay about as far below.", "A non-collinear magnetic order, of which none was calculated, may be lower.", "r²SCAN can give a metal moments that are too large, or that the real one lacks, and can choose the wrong order."], "caution": "Some of these results are doubtful; see the notes after them.", "structure": {"cell": {"a": 6.941, "c": 3.439}, "sites": [["Zr", "3f", 0.401, 0, 0], ["Co", "3g", 0.7392, 0, 0.5], ["Ga", "1a", 0, 0, 0], ["Ga", "2d", "1/3", "2/3", 0.5]], "relaxed_in": "r²SCAN", "before_relaxation": {"source": "a calculated one from the Open Quantum Materials Database", "space_group": "P-62m", "cell": {"a": 6.575, "c": 3.777}, "sites": [["Zr", "3f", 0.4208, 0, 0], ["Co", "3g", 0.761, 0, 0.5], ["Ga", "1a", 0, 0, 0], ["Ga", "2d", "1/3", "2/3", 0.5]]}}, "values": {"formation_energy_eV_per_atom": -0.501, "energy_above_hull_meV_per_atom": 30, "cohesive_energy_eV_per_atom": 4.92, "band_gap_eV": 0.0, "states_at_fermi_level_per_eV_per_atom": 0.46, "unenhanced_sommerfeld_coefficient_mJ_per_K2_per_mol_of_atoms": 1.09, "density_g_per_cm3": 7.63, "volume_Å3_per_atom": 15.94, "magnetic_order": "antiferromagnetic", "kind_of_order_is_decided_in_this_method": true, "net_moment_μB_per_formula_unit": 0.0, "dimensions_of_bonding": 3, "is_polar": false, "nearest_neighbours_Å": {"Co–Ga": 2.5, "Zr–Ga": 2.73}, "neighbours": {"Zr": "5 Ga (4 at 2.73 and 1 at 2.78 Å), 6 Co (2 at 2.91 and 4 at 2.99 Å) and 2 Zr at 3.44 Å", "Co": "4 Ga (2 at 2.50 and 2 at 2.60 Å) and 6 Zr (2 at 2.91 and 4 at 2.99 Å)", "Ga1": "6 Co at 2.50 Å and 3 Zr at 2.78 Å", "Ga2": "3 Co at 2.60 Å and 6 Zr at 2.73 Å"}, "shortest_distances_of_other_pairs_Å": {"Co–Co": 3.14, "Ga–Ga": 3.44}, "lowest_mixture_of_other_formulas": [{"formula": "Co2ZrGa", "space_group": "Fm-3m", "share_of_atoms": 0.667, "formation_energy_eV_per_atom": -0.434, "structure_is_from": "the Materials Project"}, {"formula": "ZrGa", "space_group": "I4_1/amd", "share_of_atoms": 0.333, "formation_energy_eV_per_atom": -0.724, "structure_is_from": "the Materials Project"}], "energy_above_that_mixture_meV_per_atom": 30}, "notes_on_the_results": {"notes": ["Another structure of this formula, one from the Materials Project in space group P-62m too but with its atoms arranged differently, lies 25 meV per atom below the crystal. That structure has a formation energy of −0.526 eV per atom and 15.4 Å³ per atom, and is listed with 9 atoms in its primitive cell. On its own mesh of k-points, that structure's gap is zero in r²SCAN.", "In its magnetic order, a distortion shifts atoms by up to 0.02 Å, which is averaged out in the structure that is given."]}, "run_times": {"relaxation_and_ground_state": ["The learned potential PET-OMat, first guess at the structure, which DFT may not use (9 atoms): 12 s on 4 vCPUs (AMD EPYC).", "r²SCAN single point, 12 runs: from 8 s (9 atoms, 250 k-points, light settings) to 38 s (9 atoms, 896 k-points, spin-polarised) on 4 vCPUs (AMD EPYC), summing to 4.3 min.", "r²SCAN single point, 10 runs (18 atoms, spin-polarised): from 15 s (5×5×5 k-mesh, light settings) to 47 s (448 k-points) on 16 vCPUs, summing to 4.5 min.", "r²SCAN relaxation, 3 runs (spin-polarised): from 11 s (9 atoms, 396 k-points, 3 steps) to 26 s (18 atoms, 128 k-points, 5 steps) on 16 vCPUs (AMD EPYC), summing to 53 s.", "r²SCAN single point with band energies (18 atoms, 448 k-points, bands at 167 k-points, spin-polarised): 79 s on 16 vCPUs (AMD EPYC).", "Together these used 2.1 vCPU-hours."]}}